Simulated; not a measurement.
{"formula": "Mg5Ag2In4", "space_group": "Pbam", "property": "electric field gradients and quadrupole couplings", "method": {"name": "r²SCAN", "program": "dft", "known_error": "In our tests on 74 crystals, 83 quadrupole couplings of various elements lay typically 10% from the measured ones, and within 25% four times in five, though small ones can be far off."}, "notes": ["The gradients are for atoms at rest. Vzz is the tensor's principal value of largest size. A coupling is the size of eQVzz/h, for the isotope's tabulated quadrupole moment Q (Stone, IAEA, INDC(NDS)-0833, 2021). A site's number counts its element's sites in the structure's order.", "Spin–orbit coupling is left out, which can move the gradients at and beside In. In our tests it moved some heavy elements' by next to nothing, and Bi's in Bi₂Se₃ by over half."], "caution": "Some of these results are doubtful; see the notes after them.", "structure": {"cell": {"a": 7.85, "b": 17.66, "c": 3.372}, "sites": [["Mg", "2a", 0, 0, 0], ["Mg", "4g", 0.1299, 0.4247, 0], ["Mg", "4g", 0.2353, 0.2177, 0], ["Ag", "4h", 0.0255, 0.3058, 0.5], ["In", "4h", 0.083, 0.8513, 0.5], ["In", "4h", 0.2063, 0.5669, 0.5]], "relaxed_in": "r²SCAN", "starting_structure": "a guess, made by putting other elements into another crystal's structure, and relaxing or resizing it with learned potentials"}, "values": {"sites": {"Mg1": {"Vzz_1e21_V_per_m2": -0.31, "asymmetry": 0.1, "isotope": "25Mg", "quadrupole_coupling_size_MHz": 1.51, "highest_NQR_line_MHz": 0.453}, "Mg2": {"Vzz_1e21_V_per_m2": -0.56, "asymmetry": 0.95, "isotope": "25Mg", "quadrupole_coupling_size_MHz": 2.7, "highest_NQR_line_MHz": 0.72}, "Mg3": {"Vzz_1e21_V_per_m2": 1.21, "asymmetry": 0.44, "isotope": "25Mg", "quadrupole_coupling_size_MHz": 5.83, "highest_NQR_line_MHz": 1.69}, "Ag": {"Vzz_1e21_V_per_m2": -3.18, "asymmetry": 0.6}, "In1": {"Vzz_1e21_V_per_m2": -5.55, "asymmetry": 0.57, "Vzz_axis": "towards a neighbouring Ag", "isotope": "115In", "quadrupole_coupling_size_MHz": 104, "highest_NQR_line_MHz": 16.8}, "In2": {"Vzz_1e21_V_per_m2": -7.25, "asymmetry": 0.32, "Vzz_axis": "towards a neighbouring Ag", "isotope": "115In", "quadrupole_coupling_size_MHz": 135, "highest_NQR_line_MHz": 22.4}}}, "ground_state": {"method": "r²SCAN", "program": "dft", "energy_above_hull_meV_per_atom": 6, "magnetic_order": "none"}, "notes_on_the_results": {"notes": ["By Löwdin's projections, In1's p orbital along the axis of Vzz holds 1.10 electrons, and the two across it 0.90 each on average; In2's p orbital along the axis of Vzz holds 1.14 electrons, and the two across it 0.90 each on average. These counts move charge from anions to cations, so they compare only between sites with like neighbours, and to about 0.03 electron. In our tests such counts followed large changes of a gradient, but not always those of about 10%.", "At Mg1, Mg2, Mg3 and Ag, a coarser mesh of k-points may change the gradient by up to a quarter, or by 0.04 × 10²¹ V/m² where it is small.", "Where the asymmetry is near 1, Vzz's sign and axis say little."]}, "run_times": {"this_property": ["r²SCAN single point with electric field gradients, 2 runs (22 atoms): 12 s (200 k-points) and 25 s (420 k-points) on 16 vCPUs (AMD EPYC).", "r²SCAN single point (22 atoms, 200 k-points): 50 s on 16 vCPUs (Intel Xeon).", "Together these used 23 vCPU-minutes."]}}